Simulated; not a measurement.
{"formula": "LaRhIn", "space_group": "P-62m", "property": "phonon spectrum", "method": {"name": "harmonic phonons by finite displacements in r²SCAN", "program": "The DFT code for the forces and phonopy 4.13 for the interpolation, with our own scripts for the force constants and sums", "known_error": "In our tests on crystals that r²SCAN makes metals without moments, the entropy at 298 K was typically 2% from the measured one and at worst 13% too low (13 crystals), the highest optical frequency at Γ, without any longitudinal shift, typically 4% and at worst 14% (14), and the zone's boundary wasn't tested."}, "notes": ["The force constants are from frozen waves at 6 distinct wavevectors, on a superlattice that is at least 15 Å across.", "The electrons are smeared by 0.15 eV, which weakens any anomaly that comes from the Fermi surface.", "The sums over the modes are given whether or not the crystal survives to each temperature, and leave out anharmonicity, thermal expansion and the electrons' part.", "The k-points can move a metal's low modes far: in our tests a denser mesh raised one by half in one metal, and made a large imaginary one real in another.", "An instability that the Fermi surface causes between the calculated wavevectors could be missed, as could a weak one to a uniform strain.", "The Debye temperature is that of a Debye spectrum with the same mean frequency, and can lie far from the usual one, which rests on the sound waves.", "The dispersion's lines are in the reciprocal axes of the conventional cell, and run from Γ up to the wave that doubles the primitive cell. A point with * is interpolated, which is least sure for the lowest branches, and can make a real mode imaginary.", "The remaining notes are on the crystal's structure and ground state.", "A real form can lie above another if it is made at high pressure or temperature. DFT can also misrank two forms, as r²SCAN puts rutile above anatase, and hcp Co above bcc."], "caution": "The crystal's structure or ground state is in some doubt; see the notes after the results.", "structure": {"cell": {"a": 7.655, "c": 4.123}, "sites": [["La", "3f", 0.4144, 0, 0], ["Rh", "1a", 0, 0, 0], ["Rh", "2d", "1/3", "2/3", 0.5], ["In", "3g", 0.7556, 0, 0.5]], "relaxed_in": "r²SCAN", "starting_structure": "a calculated one from the Materials Project"}, "values": {"has_imaginary_modes": false, "highest_frequency_cm-1": 179, "optical_frequencies_at_gamma_cm-1": [65, 65, 67, 77, 78, 78, 78, 85, 85, 85, 88, 88, 95, 95, 112, 117, 117, 130, 130, 139, 139, 141, 156, 169], "frequencies_at_zone_boundary_cm-1": {"M": [38, 43, 51, 54, 55, 70, 70, 72, 78, 78, 81, 81, 87, 93, 97, 102, 106, 111, 114, 118, 122, 126, 130, 143, 149, 151, 167], "A": [47, 47, 63, 63, 68, 68, 69, 69, 71, 71, 85, 85, 88, 92, 98, 101, 106, 106, 106, 106, 124, 129, 137, 137, 149, 149, 177], "L": [47, 49, 54, 62, 69, 69, 70, 70, 76, 76, 76, 80, 82, 88, 91, 100, 102, 104, 108, 119, 122, 134, 135, 140, 140, 151, 179]}, "dispersion_cm-1": {"(ζ, 0, 0)": {"ζ = 0": [0, 0, 0, 65, 65, 67, 77, 78, 78, 78, 85, 85, 85, 88, 88, 95, 95, 112, 117, 117, 130, 130, 139, 139, 141, 156, 169], "ζ = 1/4*": [19, 27, 44, 60, 61, 66, 71, 75, 78, 79, 83, 83, 83, 91, 95, 98, 102, 105, 120, 123, 125, 127, 135, 142, 143, 155, 168], "ζ = 1/2": [38, 43, 51, 54, 55, 70, 70, 72, 78, 78, 81, 81, 87, 93, 97, 102, 106, 111, 114, 118, 122, 126, 130, 143, 149, 151, 167]}, "(ζ, ζ, 0)": {"ζ = 0": [0, 0, 0, 65, 65, 67, 77, 78, 78, 78, 85, 85, 85, 88, 88, 95, 95, 112, 117, 117, 130, 130, 139, 139, 141, 156, 169], "ζ = 1/3*": [43, 43, 44, 58, 58, 58, 76, 76, 78, 80, 80, 83, 92, 92, 99, 103, 103, 105, 113, 122, 122, 125, 125, 148, 148, 149, 167], "ζ = 1/2": [38, 43, 51, 54, 55, 70, 70, 72, 78, 78, 81, 81, 87, 93, 97, 102, 106, 111, 114, 118, 122, 126, 130, 143, 149, 151, 167]}, "(0, 0, ζ)": {"ζ = 0": [0, 0, 0, 65, 65, 67, 77, 78, 78, 78, 85, 85, 85, 88, 88, 95, 95, 112, 117, 117, 130, 130, 139, 139, 141, 156, 169], "ζ = 1/4": [39, 39, 59, 59, 69, 71, 71, 71, 77, 77, 78, 81, 85, 85, 93, 96, 96, 108, 120, 120, 124, 134, 134, 143, 143, 151, 176], "ζ = 1/2": [47, 47, 63, 63, 68, 68, 69, 69, 71, 71, 85, 85, 88, 92, 98, 101, 106, 106, 106, 106, 124, 129, 137, 137, 149, 149, 177]}}, "density_of_states": {"bin_width_cm-1": 10, "percent_of_modes": [0, 0, 1, 2, 4, 7, 8, 16, 12, 9, 8, 5, 7, 8, 7, 3, 1, 3]}, "mean_frequency_cm-1": 96, "mean_frequency_by_element_cm-1": {"La": 92, "Rh": 86, "In": 109}, "debye_temperature_of_the_mean_frequency_K": 184, "widest_gap_cm-1": 11, "branch_groups": [{"branches": 26, "range_cm-1": [0, 156], "kinetic_energy_percent": {"La": 34, "In": 33, "Rh": 33}}, {"branches": 1, "range_cm-1": [167, 179], "kinetic_energy_percent": {"Rh": 53, "In": 44}}], "zero_point_energy_meV_per_atom": 17.9, "vibrational_free_energy_meV_per_atom": {"50 K": 16, "100 K": 9, "200 K": -22, "298 K": -64, "600 K": -239, "1000 K": -530}, "vibrational_entropy_J_per_K_mol_atoms": {"50 K": 8.3, "100 K": 20.8, "200 K": 36.5, "298 K": 46.2, "600 K": 63.4, "1000 K": 76.1}, "isochoric_heat_capacity_J_per_K_mol_atoms": {"50 K": 14.0, "100 K": 21.1, "200 K": 23.9, "298 K": 24.4, "600 K": 24.8, "1000 K": 24.9}, "isochoric_specific_heat_at_298_K_J_per_g_K": 0.206, "mean_on_site_force_constant_N_per_m": {"La": 78, "Rh": 51, "In": 90}, "rms_displacement_along_one_axis_at_298_K_Å": {"La": 0.104, "Rh": 0.12, "In": 0.102}, "rms_displacement_along_one_axis_at_0_K_Å": {"La": 0.039, "Rh": 0.046, "In": 0.04}, "rms_displacement_by_axis_at_298_K_Å": {"La": {"c": 0.102, "perpendicular to c": 0.106}, "Rh": {"c": 0.118, "perpendicular to c": 0.121}, "In": {"c": 0.103, "perpendicular to c": 0.102}}}, "ground_state": {"method": "r²SCAN", "program": "dft", "energy_above_hull_meV_per_atom": 14, "magnetic_order": "none"}, "notes_on_the_results": {"notes": ["The zone's boundary is listed only where a wave doubles the cell. The softest mode there has 43% of its kinetic energy on Rh, 35% on In and 22% on La, and moves the atoms mostly perpendicular to c.", "The remaining notes are on the crystal's structure and ground state.", "The crystal lies 14 meV per atom above another structure of this formula, one built by analogy with a form of LuRhIn, in space group Pnma."]}, "run_times": {"this_property": ["r²SCAN single point (9 atoms, 576 k-points): 42 s on 4 vCPUs (AMD EPYC).", "r²SCAN single point, 39 runs: from 35 s (9 atoms, 576 k-points) to 4.3 min (36 atoms, 144 k-points) on 16 vCPUs (AMD EPYC), summing to 73 min.", "phonopy, phonon spectrum and thermal properties from given force constants (9 atoms): 1 s on 4 vCPUs (AMD EPYC).", "phonopy, phonon density of states from given force constants (9 atoms): 1 s on 4 vCPUs (AMD EPYC).", "phonopy, phonon dispersion from given force constants (9 atoms): 1 s on 4 vCPUs (AMD EPYC).", "Together these used 19 vCPU-hours."]}}